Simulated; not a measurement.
{"formula": "MgHg3Se4", "space_group": "I-42m", "property": "dielectric response", "method": {"name": "r²SCAN perturbation theory for the field, and r²SCAN+rVV10 finite displacements for the vibrations, at 0 K", "program": "dft", "known_error": "In our tests against measurements, in r²SCAN, electronic permittivities were typically 5% off (81 crystals)."}, "notes": ["The values leave out spin–orbit coupling."], "caution": "Some of these results are doubtful; see the notes after them.", "values": {"static_permittivity": null, "electronic_permittivity": null, "ionic_permittivity": null, "refractive_index": null, "principal_refractive_indices": null, "birefringence": null, "reflectance_below_the_gap": null, "electronic_polarisability_Å3_per_formula_unit": null, "static_permittivity_tensor": null, "electronic_permittivity_tensor": null, "born_charges_e": null, "infrared_active_frequencies_cm-1": null, "permittivity_that_each_adds": null, "other_optical_frequencies_cm-1": null, "highest_polar_longitudinal_frequency_cm-1": null}, "structure": {"cell": {"a": 6.089, "c": 12.171}, "sites": [["Mg", "2a", 0, 0, 0], ["Hg", "2b", 0, 0, 0.5], ["Hg", "4d", 0, 0.5, 0.25], ["Se", "8i", 0.2431, 0.2431, 0.1218]], "relaxed_in": "r²SCAN+rVV10", "starting_structure": "a calculated one from the Alexandria database"}, "ground_state": {"method": "r²SCAN+rVV10", "program": "dft", "energy_above_hull_meV_per_atom": 36, "magnetic_order": "none"}, "notes_on_the_results": {"notes": ["The numbers that follow are only as calculated, and are too unsure to count as results. In r²SCAN+rVV10 the least direct gap is only 0.30 eV, just under our limit of 0.3 eV, below which the response to a field may not be converged.", "Electronic permittivity ε∞, with the ions held: 9.46 in the plane of a and b and 9.29 along c, with a mean of 9.40. Well below the gap and above the vibrations, the mean gives a refractive index of 3.066, and the birefringence is 0.026, with the lower index for a field along c. The least direct gap is only 0.30 eV in r²SCAN, whose gaps are usually too narrow, so the electronic permittivity and the figures that follow from it may be too large. In our tests r²SCAN's ε∞ was 7% above measurement in GaAs, but 29% in Cu₂O, whose band edge has d states.", "Born charges in e, as means over directions: Mg +1.88, Hg1 +2.83, Hg2 +2.89, Se −2.62.", "Static permittivity, with the ions free and the cell held: 19.1 in the plane of a and b and 18.5 along c, with a mean of 18.9. Of the 9.51 that the ions add to the mean permittivity, 2.02 comes from the vibration at 111 cm⁻¹ (kinetic energy 54% Hg and 41% Se), 1.72 from that at 42 cm⁻¹ (69% Hg and 25% Se) and 1.26 from that at 151 cm⁻¹ (79% Se and 17% Hg). The lowest vibration that adds 0.1 or more is at 16 cm⁻¹ (82% Hg and 16% Se), and adds 1.01. The polar vibrations' mean frequency, weighted by what each adds and taken over inverse squares, is 39 cm⁻¹.", "Optical vibrations at Γ, without the longitudinal shift, in cm⁻¹: 16* (×2), 19, 38*, 42* (×2), 111* (×2), 116*, 151* (×2), 155*, 163, 164, 168* (×2), 171, 181, 278* (×2), 283*. Those marked * are infrared-active. The lowest optical vibration's kinetic energy is 82% Hg and 16% Se, and the highest one's 80% Mg and 20% Se. With the field that a long polar wave brings, the highest frequency in any direction is 293 cm⁻¹.", "The lowest frequency is too near zero to tell whether the crystal would distort, since for such a vibration a real one under 20 cm⁻¹ can't be told from an imaginary one.", "The remaining notes are on the crystal's structure and ground state.", "In r²SCAN+rVV10, a gap as narrow as this crystal's is often half the real one, or less."]}, "run_times": {"this_property": ["r²SCAN+rVV10 finite-difference Γ-point phonons with their ground state, 2 runs (8 atoms): 2.0 min (200 k-points) and 4.9 min (800 k-points) on 16 vCPUs (AMD EPYC).", "r²SCAN DFPT permittivity and Born charges with their ground state (8 atoms, 200 k-points, further k-points of its own for the field's response): 55 s on 16 vCPUs (AMD EPYC).", "Together these used 2.1 vCPU-hours."]}}